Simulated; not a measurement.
{"formula": "YCoGe3", "space_group": "Cmmm", "property": "relaxed structure and formation energy", "method": {"name": "r²SCAN", "program": "dft", "known_error": "On alloys and other crystals with few anions or none in our tests, it missed measured formation enthalpies by 0.05 eV per atom and volumes by 1.5% on average. Its competing phases and elements may have used any of our builds. Put on one zero, their energies agreed within 0.13 meV per atom in nine of ten, but about one magnetic run in fifty ended in another state."}, "notes": ["A learned potential took the relaxation's first steps, and DFT finished it. No distortion of lower symmetry was looked for, except any that an order of spins or orbitals brings, so the crystal may be unstable against one.", "The hull is built from a list of measured and predicted phases of these elements, in the same method. Most of those were relaxed by a learned potential and then loosely by DFT, which in a few left the potential's cell as it was.", "In our tests the cohesive energies of 22 transition metals missed by 0.4 eV per atom on average, and a compound carries its elements' errors in proportion.", "The states at the Fermi level are averaged over about 0.1 eV.", "A label such as Ge1 counts that element's sites, in the structure's order.", "The formation energy is relative to hcp Y (ferromagnetic in r²SCAN, unlike the real metal; the moments lower that metal by about 40 meV per Y atom), ferromagnetic fcc Co (lower in r²SCAN than its usual form) and diamond Ge.", "r²SCAN puts the magnetic metals Cr, Fe and Co too low in energy beside many of their compounds, so one that has been made can seem unstable, most of all where that element is among its competing phases. In our tests, the formation energies of CoSb, Co₂P, Zr₂Co, HfCo₂, FeGe, FeSi and Cr₃Si lay about 0.1 to 0.2 eV per atom above measured ones, but those of Pt's alloys with Cr or Fe (CrPt₃, FePt, FePt₃ and Fe₃Pt) lay about as far below."], "caution": "Some of these results are doubtful; see the notes after them.", "structure": {"cell": {"a": 4.08, "b": 21.432, "c": 4.088}, "sites": [["Y", "4i", 0, 0.1689, 0], ["Co", "4j", 0, 0.3913, 0.5], ["Ge", "4i", 0, 0.4423, 0], ["Ge", "4j", 0, 0.058, 0.5], ["Ge", "4j", 0, 0.2858, 0.5]], "relaxed_in": "r²SCAN", "before_relaxation": {"source": "a calculated one from the Alexandria database", "space_group": "Cmmm", "cell": {"a": 4.119, "b": 21.619, "c": 4.105}, "sites": [["Y", "4i", 0, 0.1692, 0], ["Co", "4j", 0, 0.3909, 0.5], ["Ge", "4i", 0, 0.4422, 0], ["Ge", "4j", 0, 0.0582, 0.5], ["Ge", "4j", 0, 0.2855, 0.5]]}}, "values": {"formation_energy_eV_per_atom": -0.502, "energy_above_hull_meV_per_atom": 0, "cohesive_energy_eV_per_atom": 4.6, "band_gap_eV": 0.0, "states_at_fermi_level_per_eV_per_atom": 0.51, "unenhanced_sommerfeld_coefficient_mJ_per_K2_per_mol_of_atoms": 1.19, "density_g_per_cm3": 6.8, "volume_Å3_per_atom": 17.87, "magnetic_order": "none", "dimensions_of_bonding": 3, "is_polar": false, "nearest_neighbours_Å": {"Co–Ge": 2.26, "Y–Ge": 3.05}, "neighbours": {"Y": "10 Ge at 3.05 to 3.23 Å and 4 Co at 3.16 Å", "Co": "5 Ge (1 at 2.26, 2 at 2.31 and 2 at 2.32 Å) and 4 Y at 3.16 Å", "Ge1": "2 Co at 2.32 Å, 1 Ge at 2.47 Å and 2 Y at 3.14 Å [4 more Ge at 2.89 Å]", "Ge2": "2 Co at 2.31 Å, 1 Ge at 2.49 Å and 2 Y at 3.13 Å [4 more Ge at 2.89 Å]", "Ge3": "1 Co at 2.26 Å, 2 Ge at 2.55 Å and 6 Y (4 at 3.05 and 2 at 3.23 Å)"}, "lowest_mixture_of_other_formulas": [{"formula": "Y2Co3Ge5", "space_group": "C2/c", "share_of_atoms": 0.571, "formation_energy_eV_per_atom": -0.53, "structure_is_from": "the Materials Project"}, {"formula": "Y3CoGe6", "space_group": "Cmcm", "share_of_atoms": 0.286, "formation_energy_eV_per_atom": -0.683, "structure_is_from": "our own calculations"}, {"formula": "Ge", "share_of_atoms": 0.143}], "energy_above_that_mixture_meV_per_atom": -4}, "notes_on_the_results": {"notes": ["Learned potentials relaxed some other structures of this formula and put them higher, and DFT didn't calculate them, so one may still be lower. The nearest is in space group I4mm, and is estimated to lie about 25 meV per atom higher.", "The relaxed crystal is itself among the listed phases, one built by analogy with a form of YNiGe₃.", "No lower state came from starting with parallel or opposed spins."]}, "run_times": {"relaxation_and_ground_state": ["The learned potential PET-OMat, first guess at the structure, which DFT may not use (10 atoms): 10 s on 4 vCPUs (AMD EPYC).", "r²SCAN single point, 10 runs (10 atoms): from 9 s (243 k-points, light settings) to 39 s (243 k-points, spin-polarised, light settings) on 4 vCPUs (AMD EPYC), summing to 3.6 min.", "r²SCAN single point, 4 runs (20 atoms, spin-polarised, light settings): from 21 s to 31 s (both of those: 135 k-points) on 16 vCPUs (AMD EPYC), summing to 1.7 min.", "r²SCAN relaxation, 2 runs (10 atoms): 13 s (243 k-points, 6 steps) and 15 s (560 k-points, 4 steps) on 16 vCPUs (AMD EPYC).", "r²SCAN single point with band energies (10 atoms, 240 k-points, bands at 254 k-points): 16 s on 16 vCPUs (AMD EPYC).", "Together these used 54 vCPU-minutes."]}}